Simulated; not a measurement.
{"formula": "MoIr5Ga4", "space_group": "P4/mmm", "property": "optical response and colour of a metal", "method": {"name": "r²SCAN", "program": "dft", "known_error": "In our tests on 21 metals, its reflectance near 633 nm missed the measured one by 4 percentage points in the median, but by 19 to 28 in copper, TiN and AuAl₂, and in an earlier test by 38 in VN."}, "notes": ["The spectrum is that of independent particles, without local fields or spin–orbit coupling. The free electrons' damping isn't calculated, but taken as 0.1 eV. The transitions between bands are smeared by 0.1 eV, and their lifetimes, which would smooth peaks and dips, are left out.", "A reflectance is a flat surface's at normal incidence, and the colour is that of its mirror reflection in daylight. They and ε are means over polarisations. The film is free-standing and has that mean ε, and the sunlight is AM1.5G. The sphere is far smaller than the wavelength, and a value for a range is a mean over photon energy.", "The lowest plasmon is taken as the first energy at which ε₁ rises through zero with an ε₂ under 2, or under 5 if that zero is sharp. The strongest peak of energy loss can lie far higher. Over 8 eV ε₁ often grazes zero, so the plasmon can be many eV wide, and another zero could have counted. Its energy hasn't been tested against measurement."], "structure": {"cell": {"a": 2.895, "c": 16.744}, "sites": [["Mo", "1a", 0, 0, 0], ["Ir", "1d", 0.5, 0.5, 0.5], ["Ir", "2h", 0.5, 0.5, 0.1099], ["Ir", "2h", 0.5, 0.5, 0.3044], ["Ga", "2g", 0, 0, 0.2082], ["Ga", "2g", 0, 0, 0.4026]], "relaxed_in": "r²SCAN", "starting_structure": "a calculated one from the Alexandria database"}, "values": {"unscreened_plasma_energy_of_free_electrons_eV": 5.32, "least_unscreened_plasma_energy_over_polarisations_eV": 5.02, "polarisation_of_plasmon_and_onset": "none, as they are those of the mean ε", "lowest_plasmon_eV": 22.58, "interband_onset_eV": null, "reflectance_percent": {"450 nm": 49, "550 nm": 50, "633 nm": 58, "650 nm": 58}, "permittivity_at_633_nm": {"ε1": -1.0, "ε2": 19}, "interband_ε2": {"0.5 eV": 79, "0.75 eV": 46, "1 eV": 33, "1.25 eV": 28, "1.5 eV": 23, "2 eV": 18, "3 eV": 16, "5 eV": 8.7}, "plasmonic_quality_−ε1/ε2_at_633_nm": 0.05, "colour_CIELAB": {"L*": 77, "a*": 5, "b*": 3, "C*": 5}, "sunlight_absorbed_by_an_opaque_piece_percent": 40, "daylight_through_a_10_nm_film_percent": 26, "width_of_hyperbolic_range_eV": 0.0, "absorption_of_a_small_sphere_in_water_um2_per_um3": {"400 to 700 nm": 14, "700 to 1350 nm": 5.0}, "mean_interband_ε2_from_800_to_2500_nm": 40}, "ground_state": {"method": "r²SCAN", "program": "dft", "energy_above_hull_meV_per_atom": 57, "magnetic_order": "none"}, "notes_on_the_results": {"notes": ["The free electrons' plasma energy is 5.32 eV (5.5 across c and 5.0 along c). The mean ε₁ first rises through zero at 2.10 eV, but with an ε₂ of 17 that is too damped to count as a plasmon. The lowest zero that is sharp, or has little loss, is the plasmon at 22.58 eV.", "The mean ε₂ of the transitions between bands is already over 1 at 0.3 eV, the lowest energy that is looked at, so no onset is given. A clear window, in which it stays under 1 just above the plasmon, is looked for only where the plasmon lies under 5 eV.", "At 633 nm, by axis, ε is 4.3 + 22i across c and −12 + 14i along c. Depending on the polarisation, it reflects 52% across c and 69% along c, a contrast of 16 points by the unrounded values.", "The absorption of a small sphere of it in water has no strong, clear peak between 0.5 and 5 eV, but rises to 56 μm² per μm³ by 5 eV. The sphere's plasmon needs ε₁ near −3.5 and a small ε₂.", "From 1.25 eV to 2.50 eV, ε₁ is negative for one polarisation and positive for another, and that is the widest of several such stretches. But to count as hyperbolic it has to be larger in size than ε₂ in both, and no such range is 0.05 eV wide. Within that stretch it comes nearest at 2.31 eV, where ε is 5.6 + 19i across c and −3.0 + 10i along c."]}, "run_times": {"this_property": ["r²SCAN single point with independent-particle optics (10 atoms, 484 k-points, 242-point k-mesh for the optics, 152 bands, k·p interpolation between the k-points): 3.5 min on 4 vCPUs (AMD EPYC)."]}}